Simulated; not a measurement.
{"title": "Oxidant's insertion, on α-cristobalite SiO₂(101) with 4.9 single silanols per nm²: first W(NtBu)₂(NMe₂)₂ binds at O–H and loses NMe₂ as HNMe₂; and in this step O₃ enters a C–H bond of the grafted group's NMe₂", "sort": "oxidant's insertion", "process": "Steps of this sort occur in a co-reactant's half-cycle of atomic layer deposition. These molecules and this surface are one of many combinations that were calculated for comparison, and need not be a working process.", "equation": "O–W(NtBu)₂(NMe₂)* + O₃ → O–W(NtBu)₂(NMeCH₂–OOOH)*", "notation": "A star marks what is bound to the surface. The atoms before a grafted atom count the surface's hydrogens that its ligands have taken, and it may be bonded to more. NtBu is tert-butylimido and NMe₂ is dimethylamido.", "surface": "α-cristobalite SiO₂(101) with 4.9 single silanols per nm², carrying the product of O–H* + W(NtBu)₂(NMe₂)₂ → O–W(NtBu)₂(NMe₂)* + HNMe₂. Its W atom is bonded to one O of the face's own", "molecules": ["W(NtBu)₂(NMe₂)₂, bis(tert-butylimido)bis(dimethylamido)tungsten (BTBMW)", "O₃, ozone"], "method": {"slab": "The slab was cut from the bulk crystal, with two sheets of tetrahedra. Its lowest layers are held at the bulk's places, and their cut bonds are capped with H. Its top was annealed with the learned potential PET-MAD-S 1.6, and r²SCAN+rVV10 then chose among several forms. The cell has r²SCAN+rVV10's own lattice constants. For this record DFT relaxed all but the 40 held atoms of the slab's 149 (WSi₃₂C₁₀H₃₉N₃O₆₄), in a periodic cell of 12.86 by 12.86 Å at 99° (1.63 nm²) that is 27.5 Å high.", "dft": "Plane-wave PAW DFT in our DFT code, with a cutoff of 540 eV (around which the plane waves fade out), the Γ point alone, Gaussian smearing of 0.01 eV and a dipole correction. Each gas is one molecule in a box, at the same cutoff. Structures were converged on r²SCAN+rVV10's own forces, to 0.03 eV/Å unless a doubt says otherwise, by our optimiser, in which a learned potential only chooses the next point. Each energy is then a single point with a search for lower electronic states, magnetic ones included. The values in HSE06-D3(BJ), rev-vdW-DF2 and RPBE are such single points on r²SCAN+rVV10's structures, and not those methods' own minima or saddles. RPBE has no dispersion term, so can put a state that dispersion binds, as it does a large adsorbed molecule, far too high.", "search": "Paths were searched with the potential PET-MAD (PET-MAD-S 1.6, learned from r²SCAN without spin), with D3(BJ) added. From 6 choices of reacting atoms it relaxed 299 poses with the bonds half made, tried to climb from 38 of them to saddles, and drove the bonds from 20 other starts, and found 18 paths, repeats included. A second learned potential made 162 further searches for saddles and relaxed 200 poses of the adsorbed gas. 6 of the lowest paths were then tried in DFT. The record gives one that runs downhill from the gas if there is one, and otherwise the lowest, preferring those without side reactions. Each saddle has a negative curvature in DFT, and was followed down on both sides. A lower path, or another reaction altogether, may exist. Any barrier between the gas and the path's start wasn't searched for in DFT.", "zero_point_terms": "They are harmonic, from the vibrations of 8 atoms at and around the reacting bonds, with all the others held. Each is for r²SCAN+rVV10's own states, and needn't suit a method whose value is between others."}, "known_errors": ["This sort of step hasn't been checked against measurements. Where 17 of our saddles' energies from the gas were set against experiments, mostly for small molecules on silicon and metals, r²SCAN+rVV10 was off by 0.38 eV on average (70% of their mean size), and too low in 16. On the same structures the error was 0.30 eV (55%) in rev-vdW-DF2, 0.28 eV (51%) in RPBE.", "In 97 random steps of this kind, searched with one potential, a second search with twice the tries found a path more than 0.1 eV lower, or one with no barrier, in 16, where barriers averaged 0.9 eV. Three slower ones hadn't ended, and neither search can find a mechanism that wasn't among its routes.", "On our structures, mostly of non-metals, VASP's single points repeated 133 of r²SCAN+rVV10's barriers to 0.008 eV on average (1% of their mean size), and 159 reaction energies to 0.012 eV (1%). A finer k-mesh moved such values by under 0.01 eV on average (under 1%), and by 0.17 eV at most.", "Energies are electronic ones, extrapolated to no smearing, with no zero-point, thermal or entropy terms and no spin–orbit coupling. They hold for this slab and coverage, and the slab's size wasn't varied for this case."], "doubts": ["Ozone is partly a diradical, which one determinant describes poorly, so its barriers are less sure than the others'.", "Some of these results are doubtful; see the notes after them."], "reacting_bonds": {"site_and_mechanism": "at a CH₃ bonded to one N", "bonds_to_form": ["C141–O150", "H146–O152"], "bonds_to_break": ["C141–H146"]}, "outcome": "One saddle was found on the path.", "values": [{"quantity": "barrier"}, {"quantity": "saddle's energy from the gas"}, {"quantity": "reverse barrier"}, {"quantity": "largest rise"}, {"quantity": "adsorption energy, with the surface already a radical", "definition": "The energy of the adsorbed complex less that of the reactants apart. In that state the surface already has unpaired spins, so the gas isn't merely adsorbed. Only places near the reacting sites were searched.", "eV": {"r²SCAN+rVV10": -1.14, "HSE06-D3(BJ)": -0.57, "rev-vdW-DF2": -0.64, "RPBE": 0.47}, "agreement": "The slab's 3 methods with dispersion agree on the sign, and span 0.57 eV, or 50% of r²SCAN+rVV10's value. RPBE, without dispersion, has the opposite sign to r²SCAN+rVV10.", "zero_point_term_to_add_eV": {"r²SCAN+rVV10": 0.05}}, {"quantity": "reaction energy", "definition": "The energy of the path's end less that of the reactants apart. It's negative where the step releases energy. The product is the minimum in which this path ends, and may not be the lowest.", "eV": {"r²SCAN+rVV10": -2.05, "HSE06-D3(BJ)": -2.07, "rev-vdW-DF2": -1.73, "RPBE": -1.14}, "agreement": "The slab's 3 methods with dispersion agree on the sign, and span 0.34 eV, or 17% of r²SCAN+rVV10's value. RPBE, without dispersion, has the same sign as r²SCAN+rVV10.", "zero_point_term_to_add_eV": {"r²SCAN+rVV10": 0.13}}, {"quantity": "reaction energy to the lowest product found", "definition": "The same equation's energy, to the lowest product of a separate search over sites and conformers, which a learned potential proposed and DFT relaxed. No path to that product was calculated. This case's series take this value. Its route or site, before it relaxed: at a CH₃ bonded to one N. In it C143 is bonded to H149, H147, N142 and O150; H148 is bonded to O152; O150 is bonded to O151 and C143; O152 is bonded to H148 and O151.", "eV": {"r²SCAN+rVV10": -2.57, "HSE06-D3(BJ)": -2.59, "rev-vdW-DF2": -2.3, "RPBE": -1.54}, "agreement": "The slab's 3 methods with dispersion agree on the sign, and span 0.29 eV, or 11% of r²SCAN+rVV10's value. RPBE, without dispersion, has the same sign as r²SCAN+rVV10."}], "notes": ["HSE06-D3(BJ)'s values are less sure, since the program warned of the adsorbed complex (dispersion reference change)."], "states": {"about": "All of these are r²SCAN+rVV10's, unless a key names another method. An atom's number is its place in the cell, and a bonded neighbour is any atom within about 1.3 times the sum of the covalent radii, which at a saddle can be a mere contact. Energies count from the surface before the step, with any arriving gas far away. An imaginary wavenumber is from DFT's curvature along a direction that the optimiser's model gave, so its size is a lower limit. Stiff vibrations are the harmonic ones above 1300 cm⁻¹, of the atoms around the reacting bonds alone. Atoms' moments are Hirshfeld's. A slab's gap and edges are those of the whole thin slab at its k-points, surface states and underside included, so they aren't the material's own. Where a molecule has no bound empty level, its LUMO is a state of its box. The dipole is the whole cell's, and is positive where its positive end is on top.", "in_order": [{"state": "the surface before the step", "is": "a minimum", "lengths_Å": {"C141–H146": 1.1}, "stiff_vibrations_per_cm": [1445, 1474, 1494, 2969, 3035, 3092], "bonded_neighbours_Å": {"C141": "H145 1.09, H144 1.10, H146 1.10, N142 1.46", "H146": "C141 1.10"}, "bader_charges_e": {"C141": 0.37, "H146": 0.0}, "gap_eV": {"r²SCAN+rVV10": 4.22, "HSE06-D3(BJ)": 5.12}, "band_edges_from_the_vacuum_eV": {"r²SCAN+rVV10": {"highest_filled": -5.59, "lowest_empty": -1.37}, "HSE06-D3(BJ)": {"highest_filled": -6.17, "lowest_empty": -1.05}}, "dipole_e_Å": 0.45}, {"state": "the arriving gas", "is": "a molecule of O₃", "bonded_neighbours_Å": {"O150": "O151 1.27", "O152": "O151 1.27"}, "bader_charges_e": {"O150": -0.1, "O152": -0.1}, "moments_muB": {"molecule": 0.0, "O150": 0.34, "O152": -0.34}, "homo_lumo_gap_eV": {"r²SCAN+rVV10": 2.37, "HSE06-D3(BJ)": 4.42}}, {"state": "the adsorbed complex", "is": "a minimum off the path, the lowest that was found with the gas whole, which may lie at another site", "energy_eV": -1.14, "lengths_Å": {"O152–W112": 2.09, "O150–W112": 2.34}, "stiff_vibrations_per_cm": [1401, 1456, 1477, 2979, 3050, 3149], "bonded_neighbours_Å": {"W112": "N131 1.76, N117 1.79, N142 2.29, O98 1.94, O152 2.09, O150 2.34", "O150": "O151 1.32, W112 2.34", "O152": "O151 1.39, W112 2.09"}, "bader_charges_e": {"W112": 2.66, "O150": -0.35, "O152": -0.47, "sum over the atoms from the gas": -0.75}, "moments_muB": {"cell": 0.0, "N142": -0.66, "O151": 0.34, "O150": 0.34, "O152": 0.15}, "gap_eV": {"r²SCAN+rVV10": 1.15, "HSE06-D3(BJ)": 2.17}, "dipole_e_Å": 0.32, "other_bonds_since_the_reactants": "W112–O150 and W112–O152 formed"}, {"state": "the path's start", "is": "a minimum", "energy_eV": -0.39, "lengths_Å": {"C141–O150": 3.09, "H146–O152": 1.94, "C141–H146": 1.11}, "stiff_vibrations_per_cm": [1425, 1431, 1476, 2762, 3010, 3089], "bonded_neighbours_Å": {"C141": "H145 1.09, H144 1.10, H146 1.11, N142 1.44", "H146": "C141 1.11", "O150": "O151 1.32", "O152": "O151 1.28"}, "bader_charges_e": {"C141": 0.35, "H146": 0.1, "O150": -0.31, "O152": -0.21, "sum over the atoms from the gas": -0.37}, "moments_muB": {"cell": 0.0, "N142": -0.19, "O151": 0.18, "O150": 0.17}, "gap_eV": {"r²SCAN+rVV10": 0.42, "HSE06-D3(BJ)": 0.79}, "dipole_e_Å": 0.37}, {"state": "the saddle", "is": "a saddle", "energy_eV": -0.3, "lengths_Å": {"C141–O150": 3.25, "H146–O152": 1.29, "C141–H146": 1.28}, "angles_deg": {"H146–C141–O150": 47, "C141–H146–O152": 171}, "imaginary_wavenumber_per_cm": 697, "stiff_vibrations_per_cm": [1306, 1464, 1509, 3014, 3115], "bonded_neighbours_Å": {"C141": "H145 1.09, H144 1.09, H146 1.28, N142 1.38", "H146": "C141 1.28", "O150": "O151 1.32", "O152": "O151 1.34"}, "bader_charges_e": {"C141": 0.35, "H146": 0.33, "O150": -0.34, "O152": -0.34, "sum over the atoms from the gas": -0.6}, "moments_muB": {"cell": 0.0, "O150": 0.32, "O151": 0.25, "N142": -0.2, "C141": -0.14}, "gap_eV": {"r²SCAN+rVV10": 1.25, "HSE06-D3(BJ)": 2.15}, "dipole_e_Å": 0.37}, {"state": "the path's end", "is": "a minimum", "energy_eV": -2.05, "lengths_Å": {"C141–O150": 1.44, "H146–O152": 0.97, "C141–H146": 2.88}, "stiff_vibrations_per_cm": [1329, 1386, 1422, 1463, 2996, 3054, 3630], "bonded_neighbours_Å": {"C141": "H145 1.10, H144 1.10, N142 1.43, O150 1.44", "H146": "O152 0.97", "O150": "C141 1.44, O151 1.45", "O152": "H146 0.97, O151 1.41"}, "bader_charges_e": {"C141": 0.84, "H146": 0.57, "O150": -0.56, "O152": -0.54, "sum over the atoms from the gas": -1.15}, "gap_eV": {"r²SCAN+rVV10": 3.83, "HSE06-D3(BJ)": 4.77}, "dipole_e_Å": 0.2}]}, "structures": {"about": "Positions in Å of the reacting groups and the atoms that hold them, with the vacuum along +z. The slab is periodic in its plane, so two bonded atoms may be printed a cell apart. The minima and saddles are r²SCAN+rVV10's.", "the path's start": "C141 -1.36 11.10 15.95; N142 -0.38 12.12 16.19; H144 -2.23 11.51 15.43; H145 -0.95 10.28 15.35; H146 -1.71 10.67 16.92; O150 -2.88 8.44 16.33; O151 -3.58 9.19 17.15; O152 -2.91 9.71 18.11", "the saddle": "C141 -1.49 11.32 15.77; N142 -0.50 12.22 16.12; H144 -2.44 11.77 15.48; H145 -1.17 10.53 15.08; H146 -1.84 10.62 16.79; O150 -2.65 8.31 16.11; O151 -3.23 9.11 17.00; O152 -2.33 9.84 17.68", "the path's end": "C141 -1.60 10.96 15.48; N142 -0.66 11.85 16.09; H144 -2.46 11.53 15.13; H145 -1.16 10.42 14.64; H146 -0.98 10.79 18.29; O150 -2.07 9.85 16.27; O151 -2.63 10.40 17.49; O152 -1.69 10.16 18.51"}, "notes_on_the_results": {"doubts": ["The path's start lies 0.75 eV above the adsorbed complex. No path up to it was converged, so a higher saddle may lie there. Or a much easier way may start from that complex.", "In the adsorbed complex the surface's own atoms have moments of 1.0 μB in all, where they had almost none. So an electron has already passed, or a bond has opened, and any value that counts from that state isn't from the unreacted gas.", "Another proposed path, which might be lower, came to nothing in DFT. A fragment took another site first."]}, "run_times": ["search for the lowest product with the learned potential PET-MAD and D3(BJ), 2 runs (152 to 159 atoms): 858 to 1,400 s each on 16 vCPUs (AMD EPYC).", "first guesses at the step's saddles with the learned potential PET-MAD and D3(BJ), 2 runs (152 to 159 atoms): 651 to 710 s each on 16 vCPUs (AMD EPYC).", "relaxations with a learned potential, and not DFT, 3 runs (149 to 152 atoms): 22 to 48 s each on one shared H100.", "checks of the proposed structures with the learned potential PET-MAD and D3(BJ), 3 runs (152 to 159 atoms): 83 to 421 s each on 8 vCPUs (AMD EPYC, Intel Xeon).", "r²SCAN+rVV10 relaxation in our DFT code, with the learned potential PET-MAD choosing the steps, 14 runs (112 to 152 atoms): 32 to 609 s each on 16 vCPUs (AMD EPYC, Intel Xeon).", "r²SCAN+rVV10 single point in our DFT code, with a search for lower electronic states, 17 runs (112 to 152 atoms): 43 to 515 s each on 16 vCPUs (AMD EPYC, Intel Xeon).", "r²SCAN+rVV10 relaxation of a molecule in our DFT code, with the learned potential PET-MAD choosing the steps (47 atoms): 56 s on 16 vCPUs (AMD EPYC).", "r²SCAN+rVV10 single point of a molecule in our DFT code, with a search for lower electronic states (47 atoms): 54 s on 16 vCPUs (AMD EPYC).", "search for the step's paths with the learned potential PET-MAD and D3(BJ) (152 atoms): 12,554 s on 16 vCPUs (AMD EPYC).", "searches for saddles and their ends with a learned potential, and not DFT, 3 runs (152 atoms): 29 to 193 s each on one shared H100.", "turning groups about their bonds, with no energies: 4 s on 4 vCPUs (AMD EPYC).", "r²SCAN+rVV10 relaxation of a molecule in our DFT code, with the learned potential PET-MAD choosing the steps, 2 runs (3 atoms): 18 to 55 s each on 8 vCPUs (AMD EPYC).", "r²SCAN+rVV10 single point of a molecule in our DFT code, with a search for lower electronic states, 2 runs (3 atoms): 31 to 55 s each on 8 vCPUs (AMD EPYC).", "r²SCAN+rVV10 search for saddles and their ends in our DFT code, with the learned potential PET-MAD choosing the steps (152 atoms): 7,127 s on 16 vCPUs (Intel Xeon).", "rev-vdW-DF2 single point in our DFT code, with a search for lower electronic states, 2 runs (149 to 152 atoms): 68 to 96 s each on 16 vCPUs (AMD EPYC).", "RPBE single point in our DFT code, with a search for lower electronic states, 2 runs (149 to 152 atoms): 45 to 141 s each on 16 vCPUs (AMD EPYC, Intel Xeon).", "HSE06-D3(BJ) single point in our DFT code, with a search for lower electronic states (152 atoms): 16 s on one H100.", "ωB97M-V single point in our DFT code, with a search for lower electronic states (152 atoms): 32 s on one H100.", "rev-vdW-DF2 single point of a molecule in our DFT code, with a search for lower electronic states (3 atoms): 19 s on 8 vCPUs (AMD EPYC).", "RPBE single point of a molecule in our DFT code, with a search for lower electronic states (3 atoms): 10 s on 8 vCPUs (AMD EPYC).", "HSE06-D3(BJ) single point of a molecule in our DFT code, with a search for lower electronic states (3 atoms): 12 s on 8 vCPUs (AMD EPYC).", "HSE06-D3(BJ) single point in our DFT code, with a search for lower electronic states (149 atoms): 17 s on one H200.", "rev-vdW-DF2 single points on 4 structures in our DFT code, with a search for lower electronic states (152 atoms): 475 s on 16 vCPUs (AMD EPYC).", "RPBE single points on 4 structures in our DFT code, with a search for lower electronic states (152 atoms): 365 s on 16 vCPUs (AMD EPYC).", "HSE06-D3(BJ) single points on 4 structures in our DFT code, with a search for lower electronic states (152 atoms): 67 s on one H100.", "r²SCAN+rVV10 force constants by finite differences in our DFT code, 5 runs (149 to 152 atoms): 454 to 6,431 s each on 16 vCPUs (AMD EPYC, Intel Xeon).", "r²SCAN+rVV10 force constants by finite differences in our DFT code (3 atoms): 103 s on 8 vCPUs (AMD EPYC)."]}